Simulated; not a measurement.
{"series": "Loss of H from NHₙCl₃₋ₙ as a radical, in the gas", "what_changes": "the number of H ligands, n", "about": "These values are gathered from the members' own records, and the series may have further members that aren't given here. A pair of members is compared in the methods that have both. The methods disagree on it if two put it in opposite orders, each by more than any stated margin, and it's otherwise too close to tell if one is within that margin. Signs are counted likewise. A percentage is null where the mean size is within the margin. Agreement between methods doesn't show that they're right.", "quantities": [{"quantity": "the reaction's enthalpy at 298 K, in kJ/mol", "methods_and_checks": ["Single points, in Gaussian bases, on PBE0-D3(BJ) structures, with shared vibrational and spin–orbit terms. CCSD(T) is in a triple-zeta basis, with MP2's correction to quadruple zeta. A member may never have been made. The check that follows covers only the members that are marked as within it. On 36 measured main-group bond enthalpies (nearly all to H, halogens or alkyls, and none of them to Ga or In), ωB97M-V is off by a mean of 10 kJ/mol (3.1%), and passes the marks that were set beforehand."], "members": [{"member": "NHCl2", "ωB97M-V": 335.8, "PBE0-D3(BJ)": 316.0, "r²SCAN-D4": 305.6, "ωB97M(2)": 335.5, "CCSD(T)": 334.7}, {"member": "NH2Cl", "ωB97M-V": 384.0, "PBE0-D3(BJ)": 367.8, "r²SCAN-D4": 360.7, "ωB97M(2)": 384.4, "CCSD(T)": 383.0}, {"member": "NH3", "ωB97M-V": 448.1, "PBE0-D3(BJ)": 435.4, "r²SCAN-D4": 430.3, "ωB97M(2)": 450.0, "CCSD(T)": 445.8}], "agreement": {"margin": 4.0, "all methods": {"on_each_member's_sign": {"agree": 3, "disagree": 0}, "on_each_pair's_order": {"agree": 3, "disagree": 0}}, "PBE0-D3(BJ) against ωB97M-V": {"on_each_member's_sign": {"agree": 3, "disagree": 0}, "on_each_pair's_order": {"agree": 3, "disagree": 0}, "mean_difference": -16.2, "mean_absolute_difference_as_percent_of_the_mean_size": 4.2, "mean_absolute_difference_in_changes_between_members_as_percent_of_their_mean_size": 6.3}, "r²SCAN-D4 against ωB97M-V": {"on_each_member's_sign": {"agree": 3, "disagree": 0}, "on_each_pair's_order": {"agree": 3, "disagree": 0}, "mean_difference": -23.8, "mean_absolute_difference_as_percent_of_the_mean_size": 6.1, "mean_absolute_difference_in_changes_between_members_as_percent_of_their_mean_size": 11.0}, "ωB97M(2) against ωB97M-V": {"on_each_member's_sign": {"agree": 3, "disagree": 0}, "on_each_pair's_order": {"agree": 3, "disagree": 0}, "mean_difference": 0.667, "mean_absolute_difference_as_percent_of_the_mean_size": 0.2, "mean_absolute_difference_in_changes_between_members_as_percent_of_their_mean_size": 2.0}, "CCSD(T) against ωB97M-V": {"on_each_member's_sign": {"agree": 3, "disagree": 0}, "on_each_pair's_order": {"agree": 3, "disagree": 0}, "mean_difference": -1.47, "mean_absolute_difference_as_percent_of_the_mean_size": 0.4, "mean_absolute_difference_in_changes_between_members_as_percent_of_their_mean_size": 1.2}}}, {"quantity": "the length of the bond that breaks, in Å", "methods_and_checks": ["Relaxed in PBE0-D3(BJ), in the DFT code. On 33 measured gas-phase bond lengths, PBE0-D3(BJ) is off by a mean of 0.009 Å (0.5%), and passes the marks that were set beforehand."], "members": [{"member": "NHCl2", "PBE0-D3(BJ)": 1.018}, {"member": "NH2Cl", "PBE0-D3(BJ)": 1.015}, {"member": "NH3", "PBE0-D3(BJ)": 1.012}]}]}